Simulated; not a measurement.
{"formula": "CrF3", "space_group": "Pm-3m", "property": "magnetocrystalline anisotropy and orbital moments", "method": {"name": "r²SCAN with spin–orbit coupling, by second variation with a local stand-in for r²SCAN's exchange–correlation kernel in the spins' response", "program": "dft", "known_error": "We haven't tested its orbital moments against measurements."}, "notes": ["In the calculated order, spins are opposed in all of the Cr–Cr pairs at 3.81 Å and in none at 5.39 Å. The real crystal's pattern can be another.", "Spin–orbit coupling is added to the collinear state by second variation. In r²SCAN the spin moments within atomic spheres are Cr ±2.38 μB. This calculation leaves out the U, so its moments and gap differ from the ground state's. Without spin–orbit coupling, and on a rough k-mesh, the gap is about 2.7 eV.", "The crystal and its order are cubic, so to second order in the coupling no direction is favoured. The fourth-order constant that is left isn't calculated.", "Orbital moments are means over a site's atoms, within atomic spheres, in second variation, and positive where parallel to the atom's spin.", "The finest k-mesh has 125 points, with 71 empty bands and a smearing of 0.05 eV.", "The remaining notes are on the crystal's structure and ground state.", "In our tests on five chlorides and bromides, the gap in r²SCAN with a U was up to 1.5 eV too narrow. We have tested no fluoride, whose gap may be several eV too narrow.", "r²SCAN+U can choose the wrong magnetic order, or give one to a crystal that really has none."], "values": {"anisotropy_constant_MJ_per_m3": null, "orbital_moments_μB": {"spins along a": {"Cr": -0.029}}}, "structure": {"cell": {"a": 3.811}, "sites": [["Cr", "1a", 0, 0, 0], ["F", "3d", 0.5, 0, 0]], "relaxed_in": "r²SCAN+U (U = 1 eV on Cr)", "starting_structure": "a calculated one from the Alexandria database"}, "ground_state": {"method": "r²SCAN+U", "program": "dft", "energy_above_hull_meV_per_atom": 34, "magnetic_order": "antiferromagnetic"}, "notes_on_the_results": {"notes": ["The remaining notes are on the crystal's structure and ground state.", "The crystal lies 34 meV per atom above another structure of this formula, a measured one (COD 2102652) in space group R-3c."]}, "run_times": {"this_property": ["r²SCAN single point with force-theorem magnetic anisotropy (8 atoms, 5×5×5 k-mesh, spin-polarised): 13 s on 4 vCPUs (AMD EPYC)."]}}